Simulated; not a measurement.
{"formula": "C9H11FN2O5", "space_group": "P2_1", "property": "Bader charges", "method": {"name": "r²SCAN+rVV10, with Bader's analysis of the density", "program": "our DFT code", "known_error": "In our tests on over 100 crystals, our DFT code's and VASP's mean charges of an element differed by 0.01 e in the median, and by about 0.3 e at most, in perchlorates, where our DFT code's match a calculation with all the electrons."}, "notes": ["Sites are numbered by element in the order of the structure's list, and are given only where an element's atoms differ by 0.05 e or more.", "A Bader charge is not an oxidation state: in a salt it's usually smaller, and in an alloy it also counts how the atoms share the space.", "Our own script averages the atoms' charges, and gives any maximum of the density on a bond between two like atoms of a non-metal or metalloid to those atoms.", "The remaining notes are on the crystal's structure and ground state.", "In a crystal of molecules, the gap in r²SCAN+rVV10 was typically 35 to 45% narrower than by G₀W₀ in our tests."], "structure": {"cell": {"a": 6.193, "b": 7.239, "c": 10.771, "beta": 93.34}, "sites": [["C", "2a", 0.047, 0, 0.1499], ["C", "2a", 0.0802, 0.6698, 0.1433], ["C", "2a", 0.2082, 0.4273, 0.5659], ["C", "2a", 0.2255, 0.2423, 0.6321], ["C", "2a", 0.2231, 0.027, 0.0843], ["C", "2a", 0.2415, 0.3034, 0.7687], ["C", "2a", 0.3167, 0.7489, 0.6447], ["C", "2a", 0.3313, 0.8714, 0.0369], ["C", "2a", 0.3635, 0.5447, 0.6457], ["H", "2a", 0.0466, 0.6136, 0.8172], ["H", "2a", 0.0874, 0.1519, 0.6099], ["H", "2a", 0.16, 0.7801, 0.6817], ["H", "2a", 0.2443, 0.4204, 0.468], ["H", "2a", 0.2809, 0.164, 0.0649], ["H", "2a", 0.314, 0.7968, 0.5485], ["H", "2a", 0.329, 0.2011, 0.8269], ["H", "2a", 0.3406, 0.5856, 0.0479], ["H", "2a", 0.4535, 0.0548, 0.6511], ["H", "2a", 0.4715, 0.8362, 0.8009], ["H", "2a", 0.472, 0.0222, 0.3828], ["O", "2a", 0.0216, 0.5154, 0.1724], ["O", "2a", 0.3508, 0.4719, 0.7712], ["O", "2a", 0.4243, 0.1675, 0.6008], ["O", "2a", 0.4854, 0.8482, 0.7114], ["O", "2a", 0.4853, 0.8788, 0.9671], ["N", "2a", 0.0284, 0.3285, 0.824], ["N", "2a", 0.2563, 0.7012, 0.0733], ["F", "2a", -0.0043, 0.4935, 0.5737]], "relaxed_in": "r²SCAN+rVV10", "starting_structure": "a measured one from the Crystallography Open Database"}, "values": {"mean_charges_e": {"C": 0.75, "H": 0.23, "O": -1.2, "N": -1.3, "F": -0.68}, "charges_of_unlike_sites_e": {"C1": 0.41, "C2": 1.97, "C3": 0.51, "C4": 0.59, "C5": 0.07, "C6": 0.86, "C7": 0.5, "C8": 1.39, "C9": 0.44, "H1": 0.14, "H2": 0.07, "H3": 0.05, "H4": 0.1, "H5": 0.14, "H6": 0.07, "H7": 0.08, "H8": 0.52, "H9": 0.63, "H10": 0.63, "H11": 0.09, "O1": -1.24, "O2": -1.11, "O3": -1.19, "O4": -1.17, "O5": -1.27}, "mean_basin_volumes_Å3": {"C": 6.8, "H": 4.9, "O": 16.1, "N": 12.6, "F": 15.2}}, "ground_state": {"method": "r²SCAN+rVV10", "program": "our DFT code", "energy_above_hull_meV_per_atom": 245, "magnetic_order": "none"}, "run_times": {"this_property": ["Our DFT code, r²SCAN+rVV10 single point with Bader charges (56 atoms, 80 k-points): 47 s on 16 vCPUs (Intel Xeon)."]}}